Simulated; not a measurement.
{"formula": "Ti2NbSi2", "space_group": "P4/mbm", "property": "phonon-limited electrical resistivity", "method": {"name": "Harmonic phonons and their coupling to the electrons by linear response in r²SCAN, without spin–orbit coupling, and then the Boltzmann equation, whose result our own script scales to the converged plasma energy", "program": "dft", "known_error": "In our tests it gave 0.35 to 1.6 times the measured resistivities of 37 compounds, and typically 0.85 times."}, "notes": ["The mesh of phonons stands for a supercell 12 Å wide. The electrons' smearing of 0.4 eV, with which the phonons were calculated, can hide a weak charge-density wave. For the sums over the Fermi surface, the phonons and their coupling were interpolated onto a much denser mesh.", "The resistivity that is given without an axis is the inverse of the conductivity's mean over directions, the mean free path is a mean too, and the plasma energy a root mean square.", "In our tests on 20 superconductors, λ in r²SCAN was typically 1.5 times the value inferred from experiment."], "caution": "Some of these results are doubtful; see the notes after them.", "structure": {"cell": {"a": 6.7, "c": 3.419}, "sites": [["Ti", "4g", 0.1731, 0.6731, 0], ["Nb", "2b", 0, 0, 0.5], ["Si", "4h", 0.3744, 0.8744, 0.5]], "relaxed_in": "r²SCAN", "starting_structure": "a calculated one from the Alexandria database"}, "values": {"resistivity_300K_microohm_cm": 19, "resistivity_by_axis_300K_microohm_cm": {"a": 22, "c": 15}, "resistivity_rise_300K_percent_per_K": 0.41, "resistivity_77K_microohm_cm": 1.6, "resistivity_of_8nm_wire_along_best_of_three_axes_300K_microohm_cm": 33, "current_weighted_mean_free_path_300K_nm": 9.5, "drude_lifetime_300K_fs": 21, "electronic_thermal_conductivity_by_wiedemann_franz_300K_W_per_m_K": 38, "plasma_energy_eV": 3.5, "plasma_energy_by_axis_eV": {"a": 3.3, "c": 3.9}, "root_mean_square_fermi_speed_1e6_m_per_s": 0.4, "states_of_both_spins_at_fermi_level_per_eV_per_atom": 0.46, "electron_phonon_coupling_lambda": 0.24, "transport_electron_phonon_coupling": 0.24, "phonon_energy_below_which_half_of_the_transport_coupling_lies_meV": 27, "phonon_energy_below_which_half_of_the_resistivity_at_77K_lies_meV": 22}, "ground_state": {"method": "r²SCAN", "program": "dft", "energy_above_hull_meV_per_atom": 21, "magnetic_order": "none"}, "notes_on_the_results": {"notes": ["In μΩ cm, the resistivity is 1207 times the transport coupling, λ_tr, over the square of the plasma energy in eV, times 0.88 for how fully 300 K excites the phonons, and times 0.92 for the rest: the current favours the states that scatter least, and the bands change within kT of the Fermi level. The rise with temperature and the value at 77 K are by Ziman's formula, which at 77 K lay 10 to 80% above the full Boltzmann equation in our tests.", "The wire is a square one along c, the best of three directions at right angles, whose walls scatter every electron diffusely. Wires in other directions may differ: in our two tests on cubic metals, they gave up to 7% more in NiAl, and about twice as much in ReO₃.", "The mean free path isn't scaled to the converged plasma energy, and its convergence with the mesh for the Fermi surface wasn't checked. With an eighth of the points on the mesh for the Fermi surface, the resistivity comes out 1% lower, and the wire's differs by 1%. The full mesh's density of states is within 3% of the converged one. The phonons' own mesh wasn't refined. At q = (0.5, 0, 0) and q = (0.5, 0, 0.5) in the reciprocal axes of the cell that is given, where a distortion would double the primitive cell, the phonons are merely interpolated, so an instability there could be missed."]}, "run_times": {"this_property": ["r²SCAN single point, 2 runs (10 atoms): 3 s (72 k-points) and 8 s (576 k-points) on 4 vCPUs (AMD EPYC 9R45).", "r²SCAN relaxation (10 atoms, 252 k-points, 2 steps): 13 s on 4 vCPUs (Intel Xeon 6975P-C).", "r²SCAN DFPT electron–phonon coupling with its ground state, Boltzmann resistivity and Eliashberg equations (10 atoms, 216 k-points, 8-point q-mesh, 4,096-point fine k- and q-mesh): 24 min on 60 vCPUs (Intel Xeon).", "Together these used 24 vCPU-hours."]}}